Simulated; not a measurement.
{"formula": "Hf2VAuN", "space_group": "P4/mmm", "property": "relaxed structure and formation energy", "method": {"name": "r²SCAN", "program": "our DFT code", "known_error": "On magnetic metals in our tests, it missed measured formation enthalpies by 0.08 eV per atom and volumes by 2% on average. Its competing phases and elements may have used any of our builds. Put on one zero, their energies agreed within 0.13 meV per atom in nine of ten, but about one magnetic run in fifty ended in another state."}, "notes": ["A learned potential took the relaxation's first steps, and DFT finished it. No distortion of lower symmetry was looked for, except any that an order of spins or orbitals brings, so the crystal may be unstable against one.", "The values with spin–orbit coupling rest on a further run, with no atom moved and the spins started along c. All the others leave it out. In our tests on six compounds, our DFT code and VASP differed by 0.01 eV per atom on average in the coupling's effect on the formation energy.", "The hull is built from a list of measured and predicted phases of these elements, in the same method. Most of those were relaxed by a learned potential and then loosely by DFT, which in a few left the potential's cell as it was.", "In our tests the cohesive energies of 22 transition metals missed by 0.4 eV per atom on average, and a compound carries its elements' errors in proportion.", "The states at the Fermi level are averaged over about 0.1 eV.", "Our list of phases has no other structure of this formula, so none was compared.", "r²SCAN can give a metal moments that are too large, or that the real one lacks, and can choose the wrong order."], "structure": {"cell": {"a": 4.385, "c": 4.05}, "sites": [["Hf", "2e", 0, 0.5, 0.5], ["V", "1a", 0, 0, 0], ["Au", "1c", 0.5, 0.5, 0], ["N", "1b", 0, 0, 0.5]], "relaxed_in": "r²SCAN", "before_relaxation": {"source": "a calculated one from the Alexandria database", "space_group": "P4/mmm", "cell": {"a": 4.465, "c": 3.912}, "sites": [["Hf", "2e", 0, 0.5, 0.5], ["V", "1a", 0, 0, 0], ["Au", "1c", 0.5, 0.5, 0], ["N", "1b", 0, 0, 0.5]]}}, "values": {"formation_energy_eV_per_atom": -1.022, "energy_above_hull_meV_per_atom": 32, "cohesive_energy_eV_per_atom": 6.14, "band_gap_eV": 0.0, "states_at_fermi_level_per_eV_per_atom": 0.31, "unenhanced_sommerfeld_coefficient_mJ_per_K2_per_mol_of_atoms": 0.74, "density_g_per_cm3": 13.2, "volume_Å3_per_atom": 15.58, "magnetic_order": "antiferromagnetic", "kind_of_order_is_decided_in_this_method": true, "net_moment_μB_per_formula_unit": 0.0, "formation_energy_with_spin_orbit_eV_per_atom": -1.043, "band_gap_with_spin_orbit_eV": 0.0, "states_at_fermi_level_with_spin_orbit_per_eV_per_atom": 0.32, "dimensions_of_bonding": 3, "is_polar": false, "nearest_neighbours_Å": {"V–N": 2.02, "Hf–N": 2.19, "Hf–Au": 2.98}, "neighbours": {"Hf": "2 N at 2.19 Å (180° apart), 4 V at 2.98 Å, 4 Au at 2.98 Å and 4 Hf at 3.10 Å", "V": "2 N at 2.02 Å (180° apart), 8 Hf at 2.98 Å and 4 Au at 3.10 Å", "Au": "8 Hf at 2.98 Å and 4 V at 3.10 Å [cuboctahedron]", "N": "2 V at 2.02 Å and 4 Hf at 2.19 Å [NV₂Hf₄ octahedron]"}, "lowest_mixture_of_other_formulas": [{"formula": "HfVN", "space_group": "P4/nmm", "share_of_atoms": 0.6, "formation_energy_eV_per_atom": -1.367, "structure_is_by_analogy": true}, {"formula": "HfAu", "space_group": "P4/nmm", "share_of_atoms": 0.4, "formation_energy_eV_per_atom": -0.584, "structure_is_from": "the Materials Project"}], "energy_above_that_mixture_meV_per_atom": 32}, "notes_on_the_results": {"notes": ["The formation energy is relative to hcp Hf, bcc V, fcc Au and N₂ molecules."]}, "run_times": {"relaxation_and_ground_state": ["The learned potential PET-OMat, first guess at the structure, which DFT may not use (5 atoms): 8 s on 4 vCPUs (Intel Xeon).", "Our DFT code, r²SCAN single point, 11 runs: from 6 s (5 atoms, 108 k-points, spin-polarised) to 21 s (10 atoms, 320 k-points, spin-polarised, light settings) on 4 vCPUs (AMD EPYC), summing to 2.3 min.", "Our DFT code, r²SCAN single point, 2 runs (10 atoms, spin-polarised): 10 s (576 k-points) and 14 s (384 k-points, light settings) on 16 vCPUs (AMD EPYC).", "Our DFT code, r²SCAN relaxation, 2 runs (5 atoms, 490 k-points): 15 s (6 steps) and 25 s (spin-polarised, 9 steps) on 4 vCPUs (AMD EPYC).", "Our DFT code, r²SCAN relaxation, 3 runs (spin-polarised): from 12 s (10 atoms, 7×7×7 k-mesh, 4 steps) to 13 s (10 atoms, 294 k-points, 4 steps) on 16 vCPUs (AMD EPYC), summing to 38 s.", "Our DFT code, r²SCAN single point with band energies (10 atoms, 576 k-points, bands at 148 k-points, spin-polarised): 38 s on 16 vCPUs (Intel Xeon).", "Our DFT code, r²SCAN single point with density of states (10 atoms, 128 k-points, 1,024-point k-mesh for the density of states, spin-polarised): 14 s on 16 vCPUs (AMD EPYC).", "Our DFT code, r²SCAN+SOC single point with density of states (10 atoms, 128 k-points, 1,024-point k-mesh for the density of states): 38 s on 16 vCPUs (AMD EPYC).", "Together these used 53 vCPU-minutes."]}}